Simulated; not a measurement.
{"formula": "Dy3CuSnSe7", "space_group": "P6_3", "property": "band gap", "method": {"name": "HSE06, without phonons or spin–orbit coupling, but for the values that name the coupling", "program": "our DFT code", "known_error": "In our tests on 80 compounds of Cu or Ag, HSE06 missed the measured gap by 0.35 eV on average, and was usually too narrow."}, "notes": ["HSE06's band edges were sought on its k-mesh, at points where the ground state's bands lie at or near their edges, and where its own levels pointed to a narrower gap. So a place that symmetry doesn't fix is usually taken from those bands, and is only rough.", "Real 4f levels can lie within the gap, and absorb light below it.", "Coordinates of k are in the reciprocal axes of the conventional cell.", "The remaining notes are on the crystal's structure and ground state.", "Dy is calculated as trivalent, with its 4f electrons held in the core, so their moment and levels are left out. Its PAW file is pslibrary's, regenerated with an added f projector that was set by agreement with VASP.", "The ground state's values with spin–orbit coupling are our DFT code's without it, plus the changes that VASP finds in r²SCAN, since our DFT code can't add it with our PAW files that hold 4f electrons in the core."], "values": {"band_gap_eV": 1.91, "gap_type": "direct", "valence_top_at": "near k = (0, 0, 0.36)", "conduction_bottom_at": "near k = (0, 0, 0.36)", "least_direct_gap_eV": 1.91, "band_gap_with_spin_orbit_eV": 1.84, "least_direct_gap_with_spin_orbit_eV": 1.84}, "structure": {"cell": {"a": 10.17, "c": 6.505}, "sites": [["Dy", "6c", 0.1554, 0.3584, 0], ["Cu", "2a", 0, 0, 0.394], ["Sn", "2b", "1/3", "2/3", 0.5712], ["Se", "2b", "1/3", "2/3", 0.1829], ["Se", "6c", 0.0795, 0.5576, 0.7521], ["Se", "6c", 0.119, 0.2637, 0.4214]], "relaxed_in": "r²SCAN", "starting_structure": "a calculated one from the Materials Project"}, "ground_state": {"method": "r²SCAN", "program": "our DFT code", "energy_above_hull_meV_per_atom": 30, "band_gap_eV": 1.35, "band_gap_with_spin_orbit_eV": 1.29, "magnetic_order_without_4f_moments": "none"}, "notes_on_the_results": {"notes": ["The gap with spin–orbit coupling is HSE06's, less the 0.07 eV that the coupling takes from the gap in VASP's r²SCAN on this structure. That is only an estimate. The least direct gap with it is estimated in the same way. The coupling can't be added in our DFT code, since our PAW files with 4f electrons in the core are only scalar-relativistic."]}, "run_times": {"this_property": ["Our DFT code, HSE06 single point with band energies (24 atoms, 36 k-points, bands at 4 k-points): 7.3 min on 32 vCPUs (AMD EPYC)."]}}